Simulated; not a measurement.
{"property": "hyperfine couplings of a paramagnetic defect, as ESR and ENDOR would see them", "host": "rutile GeO₂", "formula": "GeO2", "defect": "F on a site of O next to a vacancy of Ge", "symbol": "F_O–v_Ge", "charge": -2, "spin_S": "1/2", "method": "Every coupling is calculated by DFT, and not measured, in the plane-wave PAW program VASP 6.6.1 (a patched build), with the tensors as in Szász, Hornos, Marsman and Gali (Phys. Rev. B 88, 075202). Each is under its method's name: the screened hybrid HSE06; DD-PBE0, an unscreened hybrid with a share of 1/ε∞ = 0.249 of exact exchange (with ε∞ from r²SCAN in our DFT code); the meta-GGA r²SCAN; or the GGA PBEsol. With less exact exchange a trapped carrier tends to spread further. The cell has 144 sites, on r²SCAN's lattice from our DFT code, with the Γ point alone, a cutoff of 400 eV and the PAW files F, Ge_d_GW and O. The starting structure and the spin came from an earlier search over sites, shapes and spins, in r²SCAN and HSE06 in our DFT code. HSE06 relaxed it at that spin, aiming at forces under 0.05 eV/Å. Each method was then made self-consistent at that one structure and spin, from HSE06's orbitals. The contact term includes VASP's perturbative term for the core's polarisation at F and O, which VASP finds with a GGA's potential in every method. It leaves out the frozen core's polarisation at Ge. The calculation is scalar-relativistic, with no spin–orbit coupling, and so has no g shift and no orbital term. It has no vibrations either. Nuclear spins, moments and abundances are from EasySpin's table, after Stone (IAEA INDC(NDS)-0658 and 0650).", "lab_check": "For nuclei other than transition-metal guests' own, the method passed its check against 73 measured couplings of 45 centres: HSE06's median error in a coupling's size was 7%, with 65 within 30%. DD-PBE0's was 7%, r²SCAN's 10% and PBEsol's 19%. HSE06's median error in 16 measured quadrupole couplings' sizes was 8%, and 58 of 71 centres had the point group of their source's model. Signs weren't checked, and many of the measured values were read from abstracts or from others' tables. Another 8 measured centres have no finished calculation.", "known_error": "In tests in HSE06 on a few centres, the largest coupling of the atom with the most spin changed by up to 7% in a cell twice as large (5 centres, in SiC, AlN, Si₃N₄ and HfO₂), by up to 3% with a higher cutoff and finer grids (9 centres), and by under 1% when relaxed further (10). In the first two of those tests, weaker couplings changed by up to 11% and 6%. All of those were at the Γ point. For five more centres in smaller cells of InGaZnO₄, In₂O₃ and ZnO, three of them at a mean-value point, the higher cutoff and finer grids changed none by over 4%. In narrower gaps the spin reaches further, and the errors are larger: for Se⁺ in Si, in PBEsol, 512 sites on a mesh changed the nearest Si's coupling by about 20%, and a weaker one by over a factor of two. Each PAW file was tested on a few small radicals or free ions, against all-electron X2C in PySCF in the same functional, with the coupling's operator by our own code. Each isotope below has VASP's error in a for the worst test with s-like spin, and for the worst with pure p or d spin, whose a comes from polarisation alone, where there was such a test. Those errors are percentages of the all-electron HSE06 value, and a positive one lies on the side away from zero. With p or d spin, much of r²SCAN's and PBEsol's difference from HSE06 in a is this error in the core's treatment, so b and the atoms' spins compare the functionals more fairly. The field gradients weren't tested in that way. Quadrupole couplings of B, Zn, Ga, Ge and In may be somewhat off. Searching 61 defects again, with three times the random moves, found a lower state at 7 of their 183 stable charges (4%).", "definitions": "Couplings are for H = S·A·I, with the state's whole spin S, and include the sign of the isotope's magnetic moment. The isotropic part a is the contact term. The axial part b is half of the dipolar principal value of largest size, so an axial tensor has a + 2b along its axis and a − b across it. At g = 2, 28.0 MHz splits a line by 1 mT. Vzz is the electric field gradient's principal value of largest size, and η is |Vxx − Vyy|/|Vzz|. In the methods other than HSE06, b and Vzz are from the principal values whose axes lie nearest to HSE06's. An atom's spin is the net spin, in electrons, of all the space that is nearer to it than to any other atom, so a vacancy's is shared among its neighbours. The parts by angular momentum are those within its PAW sphere, which misses much of a diffuse orbital and can take in some of a neighbour's. Places are in Å from the defect's middle. They and the axes are in the Cartesian frame of the primitive cell below. A small v is a vacancy.", "structure_in_HSE06": {"in_words": "One F lies on a 3-fold site of O, with 2 Ge at 1.90 to 1.91 Å. A 6-fold site of Ge is empty, 2.02 Å from the F.", "atoms_as_element_x_y_z_spin": ["F -0.46 -0.46 -0.77 0.00", "Ge 0.54 0.54 -2.05 0.00", "Ge -1.80 -1.80 -0.65 0.00", "O 1.35 1.35 2.26 0.89", "O 1.35 1.35 -0.74 0.00", "O 1.87 -0.95 0.78 0.02", "O -0.95 1.87 0.78 0.02", "O -0.46 -0.46 2.30 0.00", "O -2.62 -0.91 -2.09 0.00", "O -0.91 -2.62 -2.09 0.00"]}, "spin_on_all_atoms_by_element": {"HSE06": {"F": 0.0, "Ge": -0.02, "O": 1.02}, "DD-PBE0": {"F": 0.0, "Ge": -0.02, "O": 1.02}, "r²SCAN": {"F": 0.0, "Ge": -0.03, "O": 1.02}, "PBEsol": {"F": 0.0, "Ge": -0.02, "O": 1.02}}, "isotopes": {"¹⁹F": {"I": "1/2", "γ/2π_MHz/T": 40.078, "natural_abundance_percent": 100.0, "tests_on_radicals": {"with s-like spin": {"all_electron_a_in_HSE06_MHz": 999, "VASP's_error_percent": {"HSE06": -1, "r²SCAN": 7, "PBEsol": 0}}, "with pure p spin": {"all_electron_a_in_HSE06_MHz": 153, "VASP's_error_percent": {"HSE06": 32, "r²SCAN": 205, "PBEsol": 59}}, "VASP's_error_in_b_in_HSE06_percent": 1}}, "¹⁷O": {"I": "5/2", "γ/2π_MHz/T": -5.774, "Q_barn": -0.0256, "natural_abundance_percent": 0.038, "tests_on_radicals": {"with s-like spin": {"all_electron_a_in_HSE06_MHz": -275, "VASP's_error_percent": {"HSE06": 3, "r²SCAN": 15, "PBEsol": 6}}, "with pure p spin": {"all_electron_a_in_HSE06_MHz": -58.8, "VASP's_error_percent": {"HSE06": 5, "r²SCAN": 69, "PBEsol": 19}}, "VASP's_error_in_b_in_HSE06_percent": 2}}, "⁷³Ge": {"I": "9/2", "γ/2π_MHz/T": -1.49, "Q_barn": -0.19, "natural_abundance_percent": 7.73, "tests_on_radicals": {"with s-like spin": {"all_electron_a_in_HSE06_MHz": -209, "VASP's_error_percent": {"HSE06": -3, "r²SCAN": -4, "PBEsol": 0}}, "with pure p spin": {"all_electron_a_in_HSE06_MHz": -60.2, "VASP's_error_percent": {"HSE06": -12, "r²SCAN": -18, "PBEsol": 1}}, "VASP's_error_in_b_in_HSE06_percent": -1}}}, "about_the_shells": "No symmetry was imposed on the runs. The approximate point group has those of the crystal's operations that keep the nearby atoms within 0.07 Å (0.2 Å in a flexible network, if its bonds match), and the main spins and their couplings within 15%, in HSE06 or on a mesh if one was run. Spins and tensors are averaged over it, since the supercell and its k-point often have less symmetry than the defect. Where they split like nuclei by more than that, the group found is too low. A shell is the nuclei of one element that lie about as far from the defect's middle and whose principal values match within about 5% of the largest, by symmetry or by chance. Its values are their mean, and its place, neighbours and axis are those of one of them. Only the defect's own atoms, those with the most spin and the most strongly coupled are given, and none that lies nearly as close to the defect's image in the next cell. The values are for one frozen structure, whose spin can be gathered on fewer atoms than ESR finds. A real centre that hops or tunnels between like distortions shows their average, and one on another of the host's sites may differ.", "approximate_point_group": "Cs", "shells": [{"nucleus": "¹⁹F", "count": 1, "role": "the defect's own", "place_Å": "-0.46 -0.46 -0.77", "from_the_nearest_atom_with_the_most_spin_Å": 3.97, "neighbours": "2 Ge at 1.90 to 1.91 Å", "spin_on_each_atom": {"HSE06": 0.0, "DD-PBE0": 0.0, "r²SCAN": 0.0, "PBEsol": 0.0}, "isotropic_a_MHz": {"HSE06": -0.15, "DD-PBE0": -0.15, "r²SCAN": -0.66, "PBEsol": -1.4}, "core's_part_of_a_in_HSE06_MHz": 0.02, "axial_b_MHz": {"HSE06": 1.05, "DD-PBE0": 1.05, "r²SCAN": 0.95, "PBEsol": 0.56}, "principal_values_in_HSE06_MHz": [1.94, -1.33, -1.07], "axis_of_b_in_HSE06": "0.46 0.46 0.76"}, {"nucleus": "¹⁷O", "count": 1, "role": "the one with the most spin in HSE06", "place_Å": "1.35 1.35 2.26", "neighbours": "2 Ge at 1.91 Å", "spin_on_each_atom": {"HSE06": 0.892, "DD-PBE0": 0.893, "r²SCAN": 0.779, "PBEsol": 0.567}, "spin_in_its_sphere_in_HSE06": {"s": 0.013, "p": 0.715}, "isotropic_a_MHz": {"HSE06": -51.0, "DD-PBE0": -50.9, "r²SCAN": -93.6, "PBEsol": -19.4}, "core's_part_of_a_in_HSE06_MHz": 113, "axial_b_MHz": {"HSE06": -133, "DD-PBE0": -133, "r²SCAN": -118, "PBEsol": -83.4}, "principal_values_in_HSE06_MHz": [-317, 84.0, 80.2], "axis_of_b_in_HSE06": "-0.71 0.71 0.00", "quadrupole_coupling_eQVzz/h_MHz": {"HSE06": -13.5, "DD-PBE0": -13.5, "r²SCAN": -11.0, "PBEsol": -5.89}, "η_in_HSE06": 0.86}, {"nucleus": "¹⁷O", "count": 2, "place_Å": "1.87 -0.95 0.78", "from_the_nearest_atom_with_the_most_spin_Å": 2.79, "neighbours": "2 Ge at 1.77 to 1.78 Å", "spin_on_each_atom": {"HSE06": 0.017, "DD-PBE0": 0.017, "r²SCAN": 0.037, "PBEsol": 0.059}, "spin_in_its_sphere_in_HSE06": {"s": 0.001, "p": 0.015}, "isotropic_a_MHz": {"HSE06": -6.78, "DD-PBE0": -6.78, "r²SCAN": -10.4, "PBEsol": -7.32}, "core's_part_of_a_in_HSE06_MHz": 2.36, "axial_b_MHz": {"HSE06": -3.19, "DD-PBE0": -3.16, "r²SCAN": -6.28, "PBEsol": -9.06}, "principal_values_in_HSE06_MHz": [-13.2, -3.64, -3.54], "axis_of_b_in_HSE06": "0.01 0.95 0.30", "quadrupole_coupling_eQVzz/h_MHz": {"HSE06": -6.91, "DD-PBE0": -6.91, "r²SCAN": -6.5, "PBEsol": -6.1}, "η_in_HSE06": 0.91}, {"nucleus": "⁷³Ge", "count": 1, "place_Å": "2.70 2.70 2.20", "from_the_nearest_atom_with_the_most_spin_Å": 1.91, "neighbours": "6 O at 1.86 to 1.91 Å", "spin_on_each_atom": {"HSE06": -0.008, "DD-PBE0": -0.008, "r²SCAN": -0.009, "PBEsol": -0.006}, "spin_in_its_sphere_in_HSE06": {"s": -0.004, "p": -0.009, "d": -0.001}, "isotropic_a_MHz": {"HSE06": 11.1, "DD-PBE0": 11.0, "r²SCAN": 11.1, "PBEsol": 11.1}, "axial_b_MHz": {"HSE06": 0.28, "DD-PBE0": 0.27, "r²SCAN": 0.29, "PBEsol": 0.19}, "principal_values_in_HSE06_MHz": [11.7, 10.9, 10.7], "axis_of_b_in_HSE06": "0.70 0.70 -0.11", "quadrupole_coupling_eQVzz/h_MHz": {"HSE06": 13.9, "DD-PBE0": 13.9, "r²SCAN": 11.7, "PBEsol": 9.91}, "η_in_HSE06": 0.34}, {"nucleus": "¹⁷O", "count": 2, "place_Å": "-0.87 1.83 3.63", "from_the_nearest_atom_with_the_most_spin_Å": 2.65, "neighbours": "3 Ge at 1.87 to 1.92 Å", "spin_on_each_atom": {"HSE06": 0.017, "DD-PBE0": 0.017, "r²SCAN": 0.023, "PBEsol": 0.028}, "spin_in_its_sphere_in_HSE06": {"s": 0.001, "p": 0.015}, "isotropic_a_MHz": {"HSE06": -3.95, "DD-PBE0": -3.95, "r²SCAN": -3.59, "PBEsol": -0.41}, "core's_part_of_a_in_HSE06_MHz": 2.63, "axial_b_MHz": {"HSE06": -3.66, "DD-PBE0": -3.65, "r²SCAN": -4.56, "PBEsol": -5.01}, "principal_values_in_HSE06_MHz": [-11.3, -0.42, -0.15], "axis_of_b_in_HSE06": "0.92 0.10 -0.39", "quadrupole_coupling_eQVzz/h_MHz": {"HSE06": 7.64, "DD-PBE0": 7.63, "r²SCAN": 7.32, "PBEsol": 7.08}, "η_in_HSE06": 0.14}, {"nucleus": "⁷³Ge", "count": 1, "place_Å": "0.37 0.37 3.58", "from_the_nearest_atom_with_the_most_spin_Å": 1.91, "neighbours": "6 O at 1.74 to 1.97 Å", "spin_on_each_atom": {"HSE06": -0.008, "DD-PBE0": -0.008, "r²SCAN": -0.009, "PBEsol": -0.007}, "spin_in_its_sphere_in_HSE06": {"s": -0.004, "p": -0.009, "d": -0.001}, "isotropic_a_MHz": {"HSE06": 10.3, "DD-PBE0": 10.2, "r²SCAN": 10.6, "PBEsol": 11.5}, "axial_b_MHz": {"HSE06": 0.34, "DD-PBE0": 0.34, "r²SCAN": 0.34, "PBEsol": 0.22}, "principal_values_in_HSE06_MHz": [11.0, 10.1, 9.82], "axis_of_b_in_HSE06": "0.64 0.64 -0.42", "quadrupole_coupling_eQVzz/h_MHz": {"HSE06": 35.6, "DD-PBE0": 35.7, "r²SCAN": 32.1, "PBEsol": 28.6}, "η_in_HSE06": 0.24}, {"nucleus": "⁷³Ge", "count": 1, "place_Å": "-1.70 -1.70 2.22", "from_the_nearest_atom_with_the_most_spin_Å": 4.32, "neighbours": "6 O at 1.75 to 1.98 Å", "spin_on_each_atom": {"HSE06": -0.001, "DD-PBE0": -0.001, "r²SCAN": -0.001, "PBEsol": -0.001}, "isotropic_a_MHz": {"HSE06": 1.26, "DD-PBE0": 1.25, "r²SCAN": 1.71, "PBEsol": 2.11}, "axial_b_MHz": {"HSE06": 0.01, "DD-PBE0": 0.01, "r²SCAN": 0.01, "PBEsol": 0.0}, "principal_values_in_HSE06_MHz": [1.27, 1.25, 1.25], "quadrupole_coupling_eQVzz/h_MHz": {"HSE06": 25.2, "DD-PBE0": 25.2, "r²SCAN": 24.3, "PBEsol": 23.8}, "η_in_HSE06": 0.73}, {"nucleus": "⁷³Ge", "count": 2, "place_Å": "2.64 -1.75 2.17", "from_the_nearest_atom_with_the_most_spin_Å": 3.36, "neighbours": "6 O at 1.77 to 1.95 Å", "spin_on_each_atom": {"HSE06": -0.001, "DD-PBE0": -0.001, "r²SCAN": -0.001, "PBEsol": -0.001}, "isotropic_a_MHz": {"HSE06": 0.97, "DD-PBE0": 0.95, "r²SCAN": 1.91, "PBEsol": 2.22}, "axial_b_MHz": {"HSE06": -0.08, "DD-PBE0": -0.08, "r²SCAN": -0.07, "PBEsol": -0.04}, "principal_values_in_HSE06_MHz": [1.07, 1.02, 0.81], "axis_of_b_in_HSE06": "-0.27 0.96 0.05", "quadrupole_coupling_eQVzz/h_MHz": {"HSE06": 47.1, "DD-PBE0": 47.1, "r²SCAN": 43.8, "PBEsol": 41.9}, "η_in_HSE06": 0.47}], "agreement_between_methods": {"about": "Each is against HSE06. The overlap is 1 − Σ|s − s′|/Σ(|s| + |s′|) over all atoms, and is 1 where their spins are the same. The counts and the mean are over the shells above that have a principal value of 5 MHz or more in HSE06, and the mean is of the changes' sizes, in the principal value whose axis lies nearest to that of HSE06's largest. DD-PBE0 has nearly HSE06's share of exact exchange in this host, so their agreement is little test.", "DD-PBE0": {"overlap_of_the_atoms'_spins": 1.0, "shells_with_the_same_sign_of_a": "5 of 5", "same_strongest_shell": true, "mean_change_in_the_largest_principal_value_percent": 1}, "r²SCAN": {"overlap_of_the_atoms'_spins": 0.88, "shells_with_the_same_sign_of_a": "5 of 5", "same_strongest_shell": true, "mean_change_in_the_largest_principal_value_percent": 19}, "PBEsol": {"overlap_of_the_atoms'_spins": 0.68, "shells_with_the_same_sign_of_a": "5 of 5", "same_strongest_shell": true, "mean_change_in_the_largest_principal_value_percent": 30}}, "host_crystal": {"space_group": "P4_2/mnm", "primitive_cell_Å": ["0.0000 0.0000 2.8701", "4.4116 0.0000 0.0000", "0.0000 4.4116 0.0000"], "supercell_matrix": [[3, 0, 2], [-3, 2, 0], [-3, 0, 2]], "nearest_image_Å": 12.3}, "run_times": ["a rough start in PBEsol or PBEsol+U, an HSE06 relaxation, and the couplings in HSE06 and then in the three other methods, in VASP (143 atoms): 4,746 s on 16 vCPUs (Intel Xeon)."]}